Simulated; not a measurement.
{"formula": "SrCa2LaCo", "space_group": "P4/mmm", "property": "magnetic ground state among collinear orders", "method": {"name": "r²SCAN", "program": "dft", "known_error": "On metals of V to Ni other than oxides and halides in our tests, it told rightly whether a magnet has a net moment or is an antiferromagnet in 82 of 96, made strong magnets' net moments 14% too large on average, and gave moments to 13 of 22 that have no magnetic order. Its competing phases and elements may have used any of our builds. Put on one zero, their energies agreed within 0.13 meV per atom in nine of ten, but about one magnetic run in fifty ended in another state."}, "notes": ["The moments are spins alone, and a site's is that within a sphere whose radius is about 0.4 of its atom's shortest bond.", "Moments that are too large can reverse the polarisation's sign, as they do in iron.", "r²SCAN puts the magnetic metals Cr, Fe and Co too low in energy beside many of their compounds, so one that has been made can seem unstable, most of all where that element is among its competing phases.", "In our tests r²SCAN made most magnetic metals' net moments too large, a few by over half. A weak moment can be several times too large, and even a large one may not be real."], "caution": "Some of these results are doubtful; see the notes after them.", "values": {"magnetic_order": "ferromagnetic", "kind_of_order_is_decided_in_this_method": false, "net_moment_μB_per_formula_unit": 0.61, "magnetisation_T": 0.039, "site_moments_μB": {"Sr": 0.07, "Ca": -0.04, "La": -0.11, "Co": 1.02}, "spin_polarisation_at_fermi_level_percent": -10, "list_of_orders": [{"order": "parallel spins", "energy_meV_per_magnetic_atom": 0}, {"order": "spins opposed in all of the Co–Co pairs at 5.21 Å and none at 5.93 Å", "energy_meV_per_magnetic_atom": 3.4}, {"order": "spins opposed in all of the Co–Co pairs at 5.21 Å and 1/4 at 5.93 Å", "energy_meV_per_magnetic_atom": 21}, {"order": "spins opposed in all of the Co–Co pairs at 5.21 Å and half at 5.93 Å", "energy_meV_per_magnetic_atom": 33}]}, "structure": {"cell": {"a": 5.93, "c": 5.212}, "sites": [["Sr", "1a", 0, 0, 0], ["Ca", "2e", 0, 0.5, 0.5], ["La", "1c", 0.5, 0.5, 0], ["Co", "1d", 0.5, 0.5, 0.5]], "relaxed_in": "r²SCAN", "starting_structure": "a calculated one from the Alexandria database"}, "ground_state": {"method": "r²SCAN", "program": "dft", "energy_above_hull_meV_per_atom": 119}, "notes_on_the_results": {"notes": ["By their coarse meshes of k-points, the list's energies can be several meV off.", "The polarisation is averaged over about 0.1 eV, and is negative since it favours the minority spin.", "The magnetic order is undecided, since the lowest states are too close to rank with confidence. One of them has opposed spins and no net moment, and the values are for another.", "This is the lowest state found from eight collinear starts. The list's distances and energies, per Co, are from rougher runs with fewer k-points, on the structure relaxed from parallel spins. With the two compared states relaxed and with the full k-points, the best other state lies 1.1 meV per Co higher. The list leaves out further states, from +50 up."]}}